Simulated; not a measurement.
{"formula": "ZrCu3Zn", "space_group": "P2_1/m", "property": "optical response and colour of a metal", "method": {"name": "r²SCAN", "program": "dft", "known_error": "In our tests on 21 metals, its reflectance near 633 nm missed the measured one by 4 percentage points in the median, but by 19 to 28 in copper, TiN and AuAl₂, and in an earlier test by 38 in VN."}, "notes": ["The spectrum is that of independent particles, without local fields or spin–orbit coupling. The free electrons' damping isn't calculated, but taken as 0.1 eV. The transitions between bands are smeared by 0.1 eV, and their lifetimes, which would smooth peaks and dips, are left out.", "A reflectance is a flat surface's at normal incidence, and the colour is that of its mirror reflection in daylight. They and ε are means over polarisations. The film is free-standing and has that mean ε, and the sunlight is AM1.5G. The sphere is far smaller than the wavelength, and a value for a range is a mean over photon energy.", "r²SCAN puts the filled d bands of Cu too high, so any transitions from them begin too low, in a true metal by some tenths of an eV.", "The lowest plasmon is taken as the first energy at which ε₁ rises through zero with an ε₂ under 2, or under 5 if that zero is sharp. The strongest peak of energy loss can lie far higher. Over 8 eV ε₁ often grazes zero, so the plasmon can be many eV wide, and another zero could have counted. Its energy hasn't been tested against measurement."], "values": {"unscreened_plasma_energy_of_free_electrons_eV": 3.85, "least_unscreened_plasma_energy_over_polarisations_eV": 2.89, "polarisation_of_plasmon_and_onset": "in the direction in which the crystal conducts best", "lowest_plasmon_eV": 13.79, "interband_onset_eV": null, "reflectance_percent": {"450 nm": 48, "550 nm": 57, "633 nm": 59, "650 nm": 61}, "permittivity_at_633_nm": {"ε1": -5.4, "ε2": 18}, "interband_ε2": {"0.5 eV": 95, "0.75 eV": 58, "1 eV": 40, "1.25 eV": 37, "1.5 eV": 27, "2 eV": 18, "3 eV": 12, "5 eV": 8.7}, "plasmonic_quality_−ε1/ε2_at_633_nm": 0.3, "colour_CIELAB": {"L*": 80, "a*": 0, "b*": 8, "C*": 8}, "sunlight_absorbed_by_an_opaque_piece_percent": 38, "daylight_through_a_10_nm_film_percent": 27, "width_of_hyperbolic_range_eV": 0.0, "absorption_of_a_small_sphere_in_water_um2_per_um3": {"400 to 700 nm": 19, "700 to 1350 nm": 4.4}, "mean_interband_ε2_from_800_to_2500_nm": 48}, "structure": {"cell": {"a": 5.488, "b": 4.112, "c": 6.662, "beta": 109.23}, "sites": [["Zr", "2e", 0.1846, 0.25, 0.1968], ["Cu", "2e", 0.1592, 0.25, 0.7835], ["Cu", "2e", 0.4883, 0.25, 0.6186], ["Cu", "2e", 0.635, 0.25, 0.0233], ["Zn", "2e", 0.8092, 0.25, 0.435]], "relaxed_in": "r²SCAN", "starting_structure": "a calculated one from the Alexandria database"}, "ground_state": {"method": "r²SCAN", "program": "dft", "energy_above_hull_meV_per_atom": 46, "magnetic_order": "none"}, "notes_on_the_results": {"notes": ["The free electrons' plasma energy is 3.85 eV (4.6 along b, 3.9 at 32° from c and 2.9 at 51° from a). The plasmon is given for light polarised in the direction in which the crystal conducts best. That polarisation's ε₁ first rises through zero at 2.51 eV, but with an ε₂ of 10 that is too damped to count as a plasmon. The lowest zero that is sharp, or has little loss, is the plasmon at 13.79 eV.", "For light polarised in the direction in which the crystal conducts best, the ε₂ of the transitions between bands is already over 1 at 0.3 eV, the lowest energy that is looked at, so no onset is given. A clear window, in which it stays under 1 just above the plasmon, is looked for only where the plasmon lies under 5 eV.", "At 633 nm, depending on the polarisation, the reflectance runs from 56 to 63%, a contrast of 8 points by the unrounded values.", "The absorption of a small sphere of it in water has no strong, clear peak between 0.5 and 5 eV, but rises to 61 μm² per μm³ by 5 eV. The sphere's plasmon needs ε₁ near −3.5 and a small ε₂.", "From 2.52 eV to 4.07 eV, ε₁ is negative for one polarisation and positive for another, and that is the widest of several such stretches. But to count as hyperbolic it has to be larger in size than ε₂ in both, and no such range is 0.05 eV wide. Within that stretch it comes nearest at 3.20 eV, where ε is −1.9 + 10i at 12° from a and 2.0 + 11i along b."]}, "run_times": {"this_property": ["r²SCAN single point with independent-particle optics (10 atoms, 420 k-points, 210-point k-mesh for the optics, 139 bands, k·p interpolation between the k-points): 2.1 min on 4 vCPUs (AMD EPYC)."]}}